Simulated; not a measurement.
{"formula": "LiNb3O8", "space_group": "P2_1/c", "property": "electric field gradients and quadrupole couplings", "method": {"name": "r²SCAN", "program": "dft", "known_error": "In our tests on 74 crystals, 83 quadrupole couplings of various elements lay typically 10% from the measured ones, and within 25% four times in five, though small ones can be far off."}, "notes": ["The gradients are for atoms at rest. Vzz is the tensor's principal value of largest size. A coupling is the size of eQVzz/h, for the isotope's tabulated quadrupole moment Q (Stone, IAEA, INDC(NDS)-0833, 2021). A site's number counts its element's sites in the structure's order.", "The remaining notes are on the crystal's structure and ground state.", "In a wide-gap oxide of Ti, V, Nb, Ta, Mo or W, the gap in r²SCAN is typically 0 to 15% below the measured edge of absorption, by our tests."], "caution": "Some of these results are doubtful; see the notes after them.", "values": {"sites": {"Li": {"Vzz_1e21_V_per_m2": 0.034, "asymmetry": 0.74, "isotope": "7Li", "quadrupole_coupling_size_MHz": 0.033, "highest_NQR_line_MHz": 0.018}, "Nb1": {"Vzz_1e21_V_per_m2": 8.77, "asymmetry": 0.09, "Vzz_axis": "at 25° to its shortest bond (to O)", "isotope": "93Nb", "quadrupole_coupling_size_MHz": 67.9, "highest_NQR_line_MHz": 11.3}, "Nb2": {"Vzz_1e21_V_per_m2": 6.29, "asymmetry": 0.36, "Vzz_axis": "at 25° to its shortest bond (to O)", "isotope": "93Nb", "quadrupole_coupling_size_MHz": 48.7, "highest_NQR_line_MHz": 8.02}, "Nb3": {"Vzz_1e21_V_per_m2": 7.35, "asymmetry": 0.59, "Vzz_axis": "at 56° to its shortest bond (to O)", "isotope": "93Nb", "quadrupole_coupling_size_MHz": 56.8, "highest_NQR_line_MHz": 9.2}, "O1": {"Vzz_1e21_V_per_m2": -1.8, "asymmetry": 0.48, "isotope": "17O", "quadrupole_coupling_size_MHz": 1.12, "highest_NQR_line_MHz": 0.322}, "O2": {"Vzz_1e21_V_per_m2": -3.17, "asymmetry": 0.69, "isotope": "17O", "quadrupole_coupling_size_MHz": 1.96, "highest_NQR_line_MHz": 0.546}, "O3": {"Vzz_1e21_V_per_m2": -1.57, "asymmetry": 0.68, "isotope": "17O", "quadrupole_coupling_size_MHz": 0.969, "highest_NQR_line_MHz": 0.27}, "O4": {"Vzz_1e21_V_per_m2": 2.32, "asymmetry": 0.5, "isotope": "17O", "quadrupole_coupling_size_MHz": 1.44, "highest_NQR_line_MHz": 0.412}, "O5": {"Vzz_1e21_V_per_m2": -2.5, "asymmetry": 0.46, "isotope": "17O", "quadrupole_coupling_size_MHz": 1.55, "highest_NQR_line_MHz": 0.447}, "O6": {"Vzz_1e21_V_per_m2": 2.09, "asymmetry": 0.16, "isotope": "17O", "quadrupole_coupling_size_MHz": 1.29, "highest_NQR_line_MHz": 0.386}, "O7": {"Vzz_1e21_V_per_m2": 1.31, "asymmetry": 0.99, "isotope": "17O", "quadrupole_coupling_size_MHz": 0.812, "highest_NQR_line_MHz": 0.215}, "O8": {"Vzz_1e21_V_per_m2": 2.75, "asymmetry": 0.56, "isotope": "17O", "quadrupole_coupling_size_MHz": 1.7, "highest_NQR_line_MHz": 0.484}}}, "structure": {"cell": {"a": 7.492, "b": 5.025, "c": 15.326, "beta": 107.31}, "sites": [["Li", "4e", 0.2395, 0.2426, 0.0794], ["Nb", "4e", 0.0189, 0.7417, 0.1648], ["Nb", "4e", 0.2516, 0.7453, 0.4257], ["Nb", "4e", 0.4912, 0.2336, 0.3314], ["O", "4e", 0.0003, 0.0626, 0.0986], ["O", "4e", 0.085, 0.584, 0.7838], ["O", "4e", 0.1479, 0.0668, 0.451], ["O", "4e", 0.2364, 0.5975, 0.155], ["O", "4e", 0.2789, 0.0813, 0.8451], ["O", "4e", 0.3527, 0.6032, 0.5395], ["O", "4e", 0.4143, 0.068, 0.2177], ["O", "4e", 0.4612, 0.578, 0.8994]], "relaxed_in": "r²SCAN", "starting_structure": "a measured one from the Crystallography Open Database"}, "ground_state": {"method": "r²SCAN", "program": "dft", "energy_above_hull_meV_per_atom": 0, "magnetic_order": "none"}, "notes_on_the_results": {"notes": ["By Löwdin's projections, Nb1's d orbitals hold 3.01 electrons, and dxy + dx²−y² − (dxz + dyz)/2 − dz² is −0.01, with z along the axis of Vzz; Nb2's d orbitals hold 3.02 electrons, and dxy + dx²−y² − (dxz + dyz)/2 − dz² is −0.02, with z along the axis of Vzz; Nb3's d orbitals hold 2.98 electrons, and dxy + dx²−y² − (dxz + dyz)/2 − dz² is +0.07, with z along the axis of Vzz. These counts move charge from anions to cations, so they compare only between sites with like neighbours, and to about 0.03 electron. A positive imbalance makes Vzz more positive, but uneven p orbitals, which aren't counted, often outweigh it.", "Where the asymmetry is near 1, Vzz's sign and axis say little."]}, "run_times": {"this_property": ["r²SCAN single point with electric field gradients (48 atoms, 80 k-points): 12 s on 16 vCPUs (AMD EPYC).", "r²SCAN single point (48 atoms, 80 k-points): 39 s on 16 vCPUs (Intel Xeon).", "Together these used 14 vCPU-minutes."]}}